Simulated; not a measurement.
{"formula": "Mo6Fe3PtN2", "space_group": "P2_1", "property": "Bader charges", "method": {"name": "r²SCAN, with Bader's analysis of the density", "program": "our DFT code", "known_error": "In our tests on over 100 crystals, our DFT code's and VASP's mean charges of an element differed by 0.01 e in the median, and by about 0.3 e at most, in perchlorates, where our DFT code's match a calculation with all the electrons."}, "notes": ["Sites are numbered by element in the order of the structure's list, and are given only where an element's atoms differ by 0.05 e or more.", "A Bader charge is not an oxidation state: in a salt it's usually smaller, and in an alloy it also counts how the atoms share the space.", "Our own script averages the atoms' charges, and gives any maximum of the density on a bond between two like atoms of a non-metal or metalloid to those atoms.", "Electrons between the atoms, as in an electride, count as an atom's unless the density has a maximum there.", "The values leave out spin–orbit coupling.", "The remaining notes are on the crystal's structure and ground state.", "r²SCAN can give a metal moments that are too large, or that the real one lacks, and can choose the wrong order."], "values": {"mean_charges_e": {"Mo": 0.73, "Fe": 0.01, "Pt": -1.36, "N": -1.54}, "charges_of_unlike_sites_e": {"Mo1": 0.68, "Mo2": 0.78, "Mo3": 0.79, "Mo4": 0.67, "Mo5": 0.69, "Mo6": 0.77, "Fe1": 0.14, "Fe2": -0.1, "Fe3": 0.0}, "mean_basin_volumes_Å3": {"Mo": 13.6, "Fe": 11.9, "Pt": 18.9, "N": 8.6}}, "structure": {"cell": {"a": 6.733, "b": 6.742, "c": 6.753, "beta": 89.37}, "sites": [["Mo", "2a", 0.0485, 0, 0.4602], ["Mo", "2a", 0.1284, 0.6725, 0.2001], ["Mo", "2a", 0.2109, 0.4276, 0.8664], ["Mo", "2a", 0.292, 0.3283, 0.3763], ["Mo", "2a", 0.3861, 0.0882, 0.7014], ["Mo", "2a", 0.451, 0.7534, 0.954], ["Fe", "2a", 0.0786, 0.8058, 0.8101], ["Fe", "2a", 0.3192, 0.6988, 0.5658], ["Fe", "2a", 0.4346, 0.9498, 0.324], ["Pt", "2a", 0.1832, 0.0624, 0.0653], ["N", "2a", 0.1253, 0.2489, 0.6284], ["N", "2a", 0.373, 0.4992, 0.1209]], "relaxed_in": "r²SCAN", "starting_structure": "a calculated one from the Materials Project"}, "ground_state": {"method": "r²SCAN", "program": "our DFT code", "energy_above_hull_meV_per_atom": 27, "magnetic_order": "ferromagnetic"}, "run_times": {"this_property": ["Our DFT code, r²SCAN single point with Bader charges (24 atoms, 288 k-points, spin-polarised): 12 min on 16 vCPUs (Intel Xeon)."]}}